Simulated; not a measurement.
{"formula": "TlCuFeBr5", "space_group": "C2/c", "property": "electric field gradients and quadrupole couplings", "method": {"name": "r²SCAN+U+rVV10 (U = 2.5 eV on Fe)", "program": "dft", "known_error": "In our tests on 74 crystals, none a known magnet or with a U, 83 quadrupole couplings lay typically 10% from the measured ones, but small ones can be far off, and in four salts with nearly degenerate d orbitals Fe's Mössbauer splittings were mostly 1.6 to 3 times too large."}, "notes": ["The gradients are for atoms at rest. Vzz is the tensor's principal value of largest size. A coupling is the size of eQVzz/h, for the isotope's tabulated quadrupole moment Q (Stone, IAEA, INDC(NDS)-0833, 2021). A site's number counts its element's sites in the structure's order.", "Spin–orbit coupling is left out, which can move the gradients at and beside Tl. In our tests it moved some heavy elements' by next to nothing, and Bi's in Bi₂Se₃ by over half.", "We haven't compared a gradient at Tl with measurement, so the known error doesn't cover it.", "The gradients are those of the magnetic state, whose order, uneven filling of the orbitals or slight distortion can give a site a gradient or an asymmetry that the structure's symmetry forbids. Where it makes a site's atoms differ, the largest is given. An NQR line leaves out the hyperfine field of that order, which would split it.", "The remaining notes are on the crystal's structure and ground state.", "r²SCAN binds monovalent Cu in halides too weakly against divalent Cu and the metal, by 0.3 to 0.5 eV for each Cu atom in our tests against measurement. So it makes the real CuCl, CuBr and CuI unstable, and halides with less Cu too stable.", "r²SCAN+U+rVV10 can choose the wrong magnetic order, or give one to a crystal that really has none."], "caution": "Some of these results are doubtful; see the notes after them.", "values": {"sites": {"Tl": {"Vzz_1e21_V_per_m2": 5.49, "asymmetry": 0.21}, "Cu": {"Vzz_1e21_V_per_m2": -8.53, "asymmetry": 0.2, "Vzz_axis": "at 85° to its shortest bond (to Br)", "isotope": "63Cu", "quadrupole_coupling_size_MHz": 45.4, "highest_NQR_line_MHz": 22.8}, "Fe": {"Vzz_1e21_V_per_m2": 13.4, "asymmetry": 0.55}, "Br1": {"Vzz_1e21_V_per_m2": 30.4, "asymmetry": 0.81, "isotope": "79Br", "quadrupole_coupling_size_MHz": 227, "highest_NQR_line_MHz": 125}, "Br2": {"Vzz_1e21_V_per_m2": 21.9, "asymmetry": 0.85, "isotope": "79Br", "quadrupole_coupling_size_MHz": 164, "highest_NQR_line_MHz": 91.2}, "Br3": {"Vzz_1e21_V_per_m2": 16.2, "asymmetry": 0.08, "isotope": "79Br", "quadrupole_coupling_size_MHz": 121, "highest_NQR_line_MHz": 60.4}}}, "structure": {"cell": {"a": 9.221, "b": 11.851, "c": 8.944, "beta": 107.71}, "sites": [["Tl", "4e", 0, 0.3597, 0.25], ["Cu", "4a", 0, 0, 0], ["Fe", "4e", 0, 0.6946, 0.25], ["Br", "4e", 0, 0.0768, 0.25], ["Br", "8f", 0.1253, 0.1807, 0.6101], ["Br", "8f", 0.1738, 0.4157, 0.9549]], "relaxed_in": "r²SCAN+U+rVV10 (U = 2.5 eV on Fe)", "starting_structure": "a calculated one from the Alexandria database"}, "ground_state": {"method": "r²SCAN+U+rVV10", "program": "dft", "energy_above_hull_meV_per_atom": 65, "magnetic_order": "ferromagnetic", "kind_of_order_is_decided_in_this_method": false}, "notes_on_the_results": {"notes": ["By Löwdin's projections, Cu's d orbitals hold 9.56 electrons, and dxy + dx²−y² − (dxz + dyz)/2 − dz² is −0.38, with z along the axis of Vzz. These counts move charge from anions to cations, so they compare only between sites with like neighbours, and to about 0.03 electron. A positive imbalance makes Vzz more positive, but uneven p orbitals, which aren't counted, often outweigh it.", "Where the asymmetry is near 1, Vzz's sign and axis say little.", "The remaining notes are on the crystal's structure and ground state.", "The magnetic order is undecided, since the lowest states are too close to rank with confidence.", "The gap depends on the order: in r²SCAN+U+rVV10 and on the same k-points, another state, with opposed spins and no net moment, has a gap that is 0.14 eV wider.", "The electrons with a U may settle in several states, and this is the lowest that a search found in this cell.", "The crystal has moments on Cu, which has no U, and in our tests on such compounds the gap in r²SCAN+U+rVV10 was typically a third of HSE06's."]}, "run_times": {"this_property": ["r²SCAN+U+rVV10 single point with electric field gradients (16 atoms, 128 k-points, spin-polarised): 81 s on 16 vCPUs (Intel Xeon).", "r²SCAN+U+rVV10 single point (16 atoms, 128 k-points, spin-polarised): 97 s on 16 vCPUs (Intel Xeon).", "Together these used 47 vCPU-minutes."]}}